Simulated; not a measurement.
{"formula": "ZnSb2O6", "space_group": "P4_2/mnm", "property": "point defect", "of": {"defect": "Sb on Zn's site"}, "method": {"name": "r²SCAN supercell at one k-point, searched from several starting structures in PBEsol, corrected for its size, and set against HSE06's band edges", "program": "VASP 6.6.1, with our DFT code for the band edges and the permittivity, and pydefect 0.10.1 for the correction"}, "notes": ["Charges from +3 to +1 were calculated, in a supercell of 90 atoms whose images lie 10.4 Å apart. There, at one mean-value k-point, away from Γ, VASP relaxed ten defect structures with PBEsol, and then, with r²SCAN, the best at each charge that the defect held. A relaxation stops, often at its first step in the second functional, once it is predicted to gain under 4 meV more in the first or 8 meV in the second, and that gain is counted. One that runs out of steps may have up to 50 meV left. The size correction (after Kumagai and Oba) uses a static permittivity of 10.0 to 12.6 by axis.", "The remaining notes are on the crystal's structure and ground state.", "The gap of an oxide of Zn, Cd, In or tetravalent Sn in r²SCAN is often half the real one."], "caution": "Some of these results are doubtful; see the notes after them.", "values": {"host_band_gap_eV": 2.77, "stable_charges": [3, 2], "further_charges_may_be_stable": true, "transition_levels": [{"charges": "+3/+2", "above_valence_band_eV": null, "below_conduction_band_eV": null}], "formation_energy_with_fermi_level_at_valence_band_top_eV": {"+3": -6.29, "+2": null}, "formation_energy_with_fermi_level_in_mid_gap_eV": -2.14, "growth_for_these_energies": {"favours_the_defect": "most", "chemical_potentials_from_elements_at_0_K_eV": {"Sb": -0.57, "Zn": -1.52}, "in_equilibrium_with": ["solid SbO₂ from the Materials Project"]}, "opposite_growth": {"chemical_potentials_from_elements_at_0_K_eV": {"Sb": -2.82, "Zn": -2.2}, "in_equilibrium_with": ["O₂ gas at 1000 K and 1 bar", "solid Zn₇Sb₂O₁₂"], "adds_to_formation_energy_eV": 1.57}}, "structure": {"cell": {"a": 4.682, "c": 9.294}, "sites": [["Zn", "2a", 0, 0, 0], ["Sb", "4e", 0, 0, 0.3322], ["O", "4f", 0.3111, 0.3111, 0], ["O", "8j", 0.3007, 0.3007, 0.3267]], "relaxed_in": "r²SCAN", "starting_structure": "a measured one from the Crystallography Open Database"}, "ground_state": {"method": "r²SCAN", "program": "our DFT code", "energy_above_hull_meV_per_atom": 0, "magnetic_order": "none"}, "notes_on_the_results": {"notes": ["Aligned by the mean electrostatic potential, HSE06's valence-band top lies 0.93 eV below r²SCAN's, and its conduction-band bottom 0.28 eV above r²SCAN's, whose gap is 1.56 eV with the supercell's settings. These values leave out spin–orbit coupling, which hardly changes the ground state's gap. Unless it is said below, a deep level stays put while those edges move, so its depth changes by that edge's shift.", "The level (+3/+2) isn't settled: at a charge of +2, the search for a trapped electron found only one that has at most a quarter of its orbital on any one atom, and whose depth this method can't give. Such a carrier can still be a small polaron that one atom shares with its neighbours. By r²SCAN or r²SCAN+rVV10, with the self-interaction taken out, most that we examined had over two thirds of their orbital on seven atoms. It isn't known whether the defect can turn negative.", "At a charge of +3, it has 6 O at 1.99 Å, where Zn had 6 O at 2.07 Å.", "These further numbers aren't settled. A state at a charge of +2 isn't counted, since a carrier might trap itself more deeply. If it is counted, then by r²SCAN's own states, at +3, +2 and +1, (+3/+2) lies 0.08 eV below the conduction-band bottom, and (+2/+1) lies 0.09 eV inside the conduction band. A carrier in a wide orbital is counted from its band edge there, and moves with it from r²SCAN to HSE06. The energy of an electron in a wide orbital depends on the cell. At its one k-point, the perfect crystal's lowest empty level lies 0.87 eV above the conduction-band bottom. At a charge of +2 the search for a trapped electron found one that is bound by 0.43 eV, but only 23% of it lies on its leading atom. The distortion that traps the electron costs 1.04 eV, so that its light would peak at 1.30 eV.", "Whether a charge more negative than +2 is stable isn't known, since that turns on an energy that this method can't give.", "These numbers aren't settled, and are only for information. With the Fermi level at the valence-band top, the formation energy came out at −3.76 eV or less at a charge of +2, −1.09 eV or less at +1 and 1.65 eV or less at 0. A bound isn't a run's energy, but that of the next charge with a weakly bound carrier added.", "O₂ is taken as no richer than at 1000 K and 1 bar, and all else is at 0 K. With the Fermi level less than 2.10 eV above the valence-band top its energy is below zero, so it would form until it had pushed the Fermi level back.", "The size correction reaches 2.1 eV, so the energy at a charge of +3 is less sure. Only the nearest neighbours are listed, so longer bonds may be left out. HSE06 often makes so wide a gap too narrow, by a few tenths of an eV or, in the widest, by over 2 eV, so levels may lie further from one edge or both than is given, and one just inside the true gap may be missed. The edges' error also passes into the formation energies of charged states, and of those with a shallow or localised carrier."], "on_the_method": {"known_error": "This sort of defect wasn't checked systematically, but donors' levels deeper than 0.1 eV were 0.4 eV from measured ones on average, and anion vacancies' 0.6 eV; formation energies were 0.5 eV off for Schottky and Frenkel pairs, nearly all in halides, and a like calculation of neutral oxygen vacancies was 0.8 eV off."}}, "run_times": {"this_property": ["Our DFT code, r²SCAN single point (18 atoms, 75 k-points): 7 s on 4 vCPUs (Intel Xeon 6975P-C).", "Our DFT code, HSE06 single point with band energies (18 atoms, 75 k-points, bands at 2 k-points): 68 s on 16 vCPUs (AMD EPYC).", "Our DFT code, r²SCAN single point with band energies (18 atoms, 108 k-points, bands at 4 k-points): 11 s on 4 vCPUs (Intel Xeon Platinum 8488C).", "Our DFT code, r²SCAN DFPT Γ-point phonons, permittivity and Born charges with their ground state (18 atoms, 64 k-points, further k-points of its own for the field's response): 2.4 min on 4 vCPUs (AMD EPYC).", "pydefect, finite-size charge corrections, 16 runs: 2 to 5 s each on 4 vCPUs, summing to 43 s.", "Its runs, timed or not, include those on the perfect crystal, and any on an element, but not those behind its hull of competing phases."]}}